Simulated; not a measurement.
{"formula": "Lu1.5Bi0.5Ru2O7", "space_group": "Fd-3m", "property": "random alloy", "of": {"alloy": "(Lu1-xBix)2Ru2O7", "x": 0.25}, "method": {"name": "r²SCAN on a special quasirandom cell of 88 atoms, at 0 K and without the entropy of mixing; the gap is HSE06's without spin–orbit coupling, from that cell's highest filled level to its lowest empty one", "program": "The DFT code, and icet 4.0 for the arrangement", "known_error": "In our one test on a magnet of a 4d or 5d metal HSE06's gap was about 2 eV wider than the measured one, and in 44 magnetic insulators of 3d metals it missed by 0.7 eV on average."}, "notes": ["The gap is that of one small arrangement, whose outermost levels may lie on a few atoms, so it can differ in a larger cell.", "In our tests two codes' mixing energies differed by up to 1.3 meV per atom, which here would be 0.04 eV in the interaction parameter.", "Without a U, r²SCAN's gap in a compound with moments on an open d shell can be several times too narrow, or missing.", "HSE06 can hold up the moments of an open d shell, and open a false gap in a compound that is really a metal, or make a real gap far too wide.", "r²SCAN can choose the wrong magnetic order for an end member, or give one to a crystal that really has none.", "Spin–orbit coupling is left out, though it is strong on Ru, and can change or remove the moments, and with them the order and any gap.", "The cell holds only 4 Bi atoms, so it is a rough stand-in for a random alloy.", "The distances are means over each shared site's 8 nearest atoms."], "structure": {"origin_choice": 2, "cell": {"a": 10.124}, "sites": [[{"Lu": 0.75, "Bi": 0.25}, "16c", 0, 0, 0], ["Ru", "16d", 0.5, 0.5, 0.5], ["O", "8a", 0.125, 0.125, 0.125], ["O", "48f", 0.4138, 0.125, 0.125]], "relaxed_in": "r²SCAN", "starting_structure": "one between the relaxed Lu2Ru2O7 and Bi2Ru2O7, both begun in the structure of Lu2Ru2O7, which is a calculated one from the Materials Project"}, "values": {"band_gap_eV": 1.39, "mixing_energy_meV_per_atom": 1.7, "interaction_parameter_eV_per_shared_site": 0.049, "formation_energy_eV_per_atom": -2.121, "net_spin_moment_μB_per_atom": 0.0, "mean_sizes_of_spin_moments_in_atomic_spheres_μB": {"Ru": 1.12}, "density_g_per_cm3": 8.72, "volume_Å3_per_atom": 11.79, "volume_above_vegards_law_percent": 0.1, "mean_nearest_neighbour_distances_Å": {"Lu–O": 2.36, "Bi–O": 2.45}}, "ground_state": {"method": "r²SCAN", "program": "dft", "energy_above_hull_meV_per_atom": 4}, "notes_on_the_results": {"notes": ["By a learned potential, Bi2Ru2O7 would distort in this structure and gain 2 meV per atom. Its energy and volume leave that out, while the alloy's cell was free to distort, so the mixing energy may be too low, and the departure from Vegard's law may be the distortion's.", "The cell's spins were started in the antiferromagnetic order that was found for Lu2Ru2O7. No other start was tried, so a lower state may exist, and a real alloy's spins may be disordered. The mixing energy is taken from each end member's own lowest state, which for Bi2Ru2O7 is antiferromagnetic.", "The structure is the supercell's average, in Lu2Ru2O7's symmetry, and the atoms lie up to 0.14 Å from its sites. A learned potential took the relaxation's first steps, and DFT finished it.", "The formation energy is relative to rhombohedral Bi, hcp Lu (ferromagnetic in r²SCAN, unlike the real metal; the moments lower that metal by about 25 meV per Lu atom), hcp Ru and O₂ molecules.", "Another structure of this formula, one from the Materials Project in space group R-3m, lies 3 meV per atom above the crystal, which counts as a tie, and has nearly the same volume."]}, "run_times": {"this_property": ["r²SCAN single point, 4 runs (22 atoms): from 10 s (5×5×5 k-mesh, light settings) to 20 s (128 k-points, spin-polarised, light settings) on 4 vCPUs (AMD EPYC), summing to 62 s.", "r²SCAN single point, 10 runs (spin-polarised): from 8 s (22 atoms, 5×5×5 k-mesh, light settings) to 67 s (44 atoms, 245 k-points) on 16 vCPUs (AMD EPYC), summing to 4.5 min.", "r²SCAN relaxation, 3 runs (spin-polarised): from 13 s (22 atoms, 6×6×6 k-mesh, 5 steps) to 1.7 min (44 atoms, 72 k-points, 6 steps) on 16 vCPUs (AMD EPYC), summing to 3.1 min.", "r²SCAN single point with band energies, 2 runs (44 atoms, 72 k-points, spin-polarised): 51 s (bands at 8 k-points) and 97 s (bands at 48 k-points) on 16 vCPUs (AMD EPYC).", "The learned potential PET-MAD, first guess at the structure, which DFT may not use (22 atoms): 11 s on 4 vCPUs (AMD EPYC).", "r²SCAN single point, 13 runs (22 atoms): from 7 s (5×5×5 k-mesh, light settings) to 17 s (4×4×4 k-mesh, spin-polarised) on 4 vCPUs (AMD EPYC), summing to 2.8 min.", "r²SCAN single point, 10 runs (spin-polarised): from 8 s (22 atoms, 5×5×5 k-mesh, light settings) to 13 min (88 atoms, 100 k-points) on 16 vCPUs (AMD EPYC), summing to 16 min.", "r²SCAN relaxation, 7 runs (spin-polarised): from 13 s (22 atoms, 5×5×5 k-mesh, 6 steps) to 15 min (88 atoms, 45 k-points, 6 steps) on 16 vCPUs (AMD EPYC), summing to 17 min.", "r²SCAN relaxation, 2 runs (22 atoms, 4×4×4 k-mesh): 11 s (2 steps) and 16 s (6 steps) on 4 vCPUs (AMD EPYC).", "r²SCAN single point with band energies, 3 runs (spin-polarised): from 52 s (22 atoms, 432 k-points, bands at 153 k-points) to 24 min (88 atoms, 100 k-points, bands at 125 k-points) on 16 vCPUs (AMD EPYC), summing to 40 min.", "The learned potential PET-OMat, relaxations of the shaken end members, with the choice of their supercell (88 atoms): 97 s on 4 vCPUs (AMD EPYC).", "icet and the learned potential PET-OMat, search for a special quasirandom structure, and its relaxation to start DFT from (88 atoms): 42 s on 4 vCPUs (AMD EPYC).", "HSE06 single point with band energies (88 atoms, 8 k-points, bands at 3 k-points, spin-polarised): 13 min on 32 vCPUs (Intel Xeon).", "Together these used 30 vCPU-hours.", "Its runs, timed or not, include those on its pure end members."]}}